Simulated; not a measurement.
{"formula": "Bi2Te3", "space_group": "R-3m", "property": "the electronic and static permittivities, Born charges and optical vibrations at Γ", "method": {"name": "the dielectric response, starting from the crystal as relaxed in BLYP", "program": "our DFT code", "run_in": "BLYP", "as_run": ["Our DFT code calculated the response to a field and the vibrations at Γ by perturbation theory in BLYP, for the relaxed crystal."], "by_quantity": ["birefringence: BLYP, of the electrons alone, at long wavelengths; in size", "refractive index: BLYP, of the electrons alone, at long wavelengths"], "in_general": "Perturbation theory gives the electronic permittivity and, except in most magnets, the Born charges. Where it can't take the ground state's functional, another stands in. Harmonic vibrations give the ions' part. Against measurements, r²SCAN's electronic permittivity was typically 5% off (HSE06's 2%), at worst 31% high or 66% low, and the top frequency 3%. Across 120 crystals, r²SCAN's static permittivity was typically 4% off below 20, and 21% above. Our DFT code gives the electrons' response and force constants. A repeat uses VASP. Our own scripts take slopes where runs give only forces or Berry phases, impose symmetry and sum rules, find the modes, and apply Gonze and Lee's formulas."}, "notes": ["Our DFT code calculated the response to a field and the vibrations at Γ by perturbation theory in BLYP, for the relaxed crystal."], "caution": "Some of these results are doubtful; see the notes after them.", "structure": {"cell": {"a": 4.562, "c": 49.289}, "sites": [["Bi", "6c", 0, 0, 0.3762], ["Te", "3a", 0, 0, 0], ["Te", "6c", 0, 0, 0.2558]], "relaxed_in": "BLYP", "starting_structure": "a measured one from the Crystallography Open Database"}, "values": {"electronic_permittivity": 11.92, "static_permittivity": 74.6, "refractive_index": 3.452, "birefringence": 2.482, "lowest_optical_vibration_at_Γ_in_cm⁻¹": 31, "highest_vibration_at_Γ_without_the_longitudinal_shift_in_cm⁻¹": 130, "highest_vibration_at_Γ_with_the_longitudinal_shift_in_cm⁻¹": 130}, "notes_on_the_results": {"notes": ["Electronic permittivity ε∞, with the ions held: 16.61 in the plane of a and b and 2.54 along c, with a mean of 11.92. Well below the gap and above the vibrations, the mean gives a refractive index of 3.452, and the birefringence is 2.482, with the lower index for a field along c. In BLYP, whose gaps are usually too narrow, the least direct gap is only 1.04 eV, and spin–orbit coupling is left out, so the index and the figures that follow from it may be far off.", "Born charges in e, as means over directions: Bi +4.86 (principal values +0.51, +7.03 and +7.03), Te1 −3.93 (principal values −5.56, −5.56 and −0.66), Te2 −2.89 (principal values −4.25, −4.25 and −0.17).", "Static permittivity, with the ions free and the cell held: 111 in the plane of a and b and 2.62 along c, with a mean of 74.6. Of the 62.7 that the ions add to the mean, 61.7 comes from the vibration at 41 cm⁻¹ (kinetic energy 58% Te and 42% Bi). The polar vibrations' mean frequency, weighted by what each adds and taken over inverse squares, is 41 cm⁻¹.", "Optical vibrations at Γ, without the longitudinal shift, in cm⁻¹: 31 (×2), 41* (×2), 49, 91* (×2), 94 (×2), 103*, 125*, 130. Those marked * are infrared-active. The lowest one's kinetic energy is 71% Bi and 29% Te, and the highest one's 55% Te and 45% Bi. With the field that a long polar wave brings, the polar vibrations reach 126 cm⁻¹ at most, so the highest frequency is still the 130 of one that isn't polar."], "on_the_method": {"caveats": ["In BLYP, whose gaps are usually too narrow, the least direct gap is only 1.04 eV, and spin–orbit coupling is left out, so the index and the figures that follow from it may be far off.", "Its layers, chains or molecules are all but unbound in this functional, so its volume probably depends on where the relaxation stopped."]}}, "run_times": {"this_calculation": ["Our DFT code, BLYP DFPT Γ-point phonons, permittivity and Born charges with their ground state (5 atoms, 100 k-points, 1,600-point k-mesh for the field's response in a reduced basis): 6.1 min on 16 vCPUs (Intel Xeon).", "Our DFT code, BLYP DFPT Γ-point phonons with their ground state (5 atoms, 361 k-points): 9.3 min on 16 vCPUs (Intel Xeon).", "Together these used 4.1 vCPU-hours."]}}